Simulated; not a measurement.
{"formula": "Na2U2O7", "space_group": "C2/m", "property": "electronic permittivity and Born charges", "method": {"name": "HSE06 perturbation theory, with the ions held, on the structure from r²SCAN", "program": "dft", "known_error": "In our tests of HSE06 on 19 crystals without moments, the electronic permittivity was typically 2% from the measured one, and at worst 35% too low, but no tested crystal had Pa or a heavier actinide."}, "notes": ["The indices and the reflectance, at normal incidence, hold well below the gap and above the vibrations, and the polarisability is by Clausius and Mossotti's relation. A single permittivity is a mean over directions, and the single index and the reflectance follow from the mean electronic permittivity. The principal indices are listed lowest first, and the birefringence is their spread.", "Tensors have x along a and y in the plane of a and b, and a Born tensor is that of the atom at its site's listed position, with a row for each direction of the field. An element's sites are numbered in the structure's order.", "The structure's stability wasn't tested in HSE06.", "The values leave out spin–orbit coupling.", "The remaining notes are on the crystal's structure and ground state.", "Where empty 5f levels set the gap, that in r²SCAN can be far narrower than a hybrid functional's, and we haven't tested it against measurement.", "With spin–orbit coupling a gap in r²SCAN is usually too narrow, so it needn't be nearer the real one than the gap without."], "structure": {"cell": {"a": 12.806, "b": 7.805, "c": 6.902, "beta": 111.62}, "sites": [["Na", "2a", 0, 0, 0], ["Na", "2b", 0, 0.5, 0], ["Na", "4h", 0, 0.2455, 0.5], ["U", "4e", 0.25, 0.25, 0], ["U", "4i", 0.2593, 0, 0.5426], ["O", "4i", 0.1053, 0, 0.4488], ["O", "4i", 0.289, 0, 0.8986], ["O", "4i", 0.4148, 0, 0.6321], ["O", "8j", 0.0953, 0.2099, 0.89], ["O", "8j", 0.2431, 0.2958, 0.6811]], "relaxed_in": "r²SCAN", "starting_structure": "a calculated one from the Materials Project"}, "values": {"electronic_permittivity": 3.56, "refractive_index": 1.89, "principal_refractive_indices": [1.756, 1.93, 1.969], "birefringence": 0.213, "reflectance_below_the_gap": 0.094, "electronic_polarisability_Å3_per_formula_unit": 17.6, "electronic_permittivity_tensor": [[3.2, 0, -0.28], [0, 3.72, 0], [-0.28, 0, 3.76]], "born_charges_e": [{"site": "Na1", "mean": 1.23, "tensor": [[1.52, 0, 0.01], [0, 1.15, 0], [0.15, 0, 1.03]]}, {"site": "Na2", "mean": 1.19, "tensor": [[1.44, 0, 0.26], [0, 0.97, 0], [0.19, 0, 1.15]]}, {"site": "Na3", "mean": 1.23, "tensor": [[1.5, 0, 0.19], [0, 1.05, 0], [0.17, 0, 1.14]]}, {"site": "U1", "mean": 5.71, "tensor": [[5.2, -0.05, -0.64], [-0.48, 5.35, 0.53], [-0.78, 1.07, 6.57]]}, {"site": "U2", "mean": 5.85, "tensor": [[5.21, 0, -0.44], [0, 6.5, 0], [-0.31, 0, 5.83]]}, {"site": "O1", "mean": -1.49, "tensor": [[-2.6, 0, -0.65], [0, -0.91, 0], [-0.37, 0, -0.94]]}, {"site": "O2", "mean": -2.58, "tensor": [[-0.99, 0, 0.87], [0, -4.03, 0], [0.94, 0, -2.71]]}, {"site": "O3", "mean": -1.56, "tensor": [[-2.69, 0, -0.58], [0, -0.82, 0], [-0.85, 0, -1.17]]}, {"site": "O4", "mean": -1.56, "tensor": [[-2.57, -0.24, -0.67], [-0.28, -0.94, -0.13], [-0.67, -0.14, -1.19]]}, {"site": "O5", "mean": -2.62, "tensor": [[-0.99, -0.25, 1.22], [-0.27, -3.15, 1.1], [1.18, 0.83, -3.72]]}]}, "ground_state": {"method": "r²SCAN", "program": "dft", "energy_above_hull_meV_per_atom": 0, "magnetic_order": "none"}, "run_times": {"this_property": ["HSE06 single point (22 atoms, 18 k-points): 78 s on 16 vCPUs (AMD EPYC).", "HSE06 DFPT permittivity and Born charges with their ground state (22 atoms, 18 k-points): 12 min on 16 vCPUs (AMD EPYC).", "Together these used 3.5 vCPU-hours."]}}